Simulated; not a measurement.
{"what": "The passage of one HF molecule from the gas through graphene with a six-atom hole (one ring) whose 6 rim atoms are replaced by O.", "series": ["Gases through graphene with a six-atom hole (one ring) whose 6 rim atoms are replaced by O (the gas changes)", "HF through openings in graphene (the opening changes)"], "method": "Plane-wave PAW DFT in VASP 6.6.1, with Gaussian smearing of 0.05 eV, and a correction of the energy for the cell's dipole. Structures, and every value that names no other method, are from r²SCAN+rVV10 on a shifted 2×2 k-mesh, at its own lattice constant. Structures, paths and vibrations are on quicker settings (450 eV, coarser grids and softer datasets), and the values under energies are single points at 500 eV. At each minimum and top the next lower total moment was tried too. So was the next higher, if the free guest and the empty sheet have that much, if moments were opposed, or if the gap for turning a spin was under 1.2 eV. Where a low-lying state had two or more unpaired electrons on separate atoms, one start with those opposed was tried as well. The values of HSE06+D3(BJ), rev-vdW-DF2, RPBE+D3(0) are single points at those structures, from r²SCAN+rVV10's lowest spin state and any of another total within 0.4 eV, and not their own minima or saddles. D3 is added by the library dftd3, with no three-body term. Each value under energies includes the change that r²SCAN+rVV10 gave on a shifted 4×4 k-mesh. The periodic cell is neutral, with one guest, and the sheet free-standing, with no substrate or field. Spin is collinear, with no spin–orbit coupling. Energies are static, with no zero-point or thermal terms, except where they say so.", "search": "The learned potential PET-MAD-S 1.6 proposed the structures. It relaxed the gas from 36 random places and turns within the sheet, each at a fixed height and within 3.0 Å of the defect's middle, and from ten above it. From 1 of the lowest of those in which the gas and the sheet stayed whole, it pulled the gas out to both sides, which gave 1 whole way through. r²SCAN+rVV10 followed the lowest from end to end, by our own optimiser: each image was relaxed across the path, with a spring to its proposed place, and the saddles of any highest humps were then converged with no spring. A saddle's order was tested only in the gas's own vibrations. Minima were relaxed in r²SCAN+rVV10 with every atom free and the cell fixed. No way was tried on which the gas comes out in pieces or changes atoms with the sheet, and reactions weren't searched for, so a lower route or minimum may exist.", "lab_check": "This kind missed four of its five marks against measurements, in r²SCAN+rVV10, one of them only for want of two rates. The barriers out of bilayer silica's cage for Ar, Kr and Xe are 1% under, 11% over and 22% over those that we infer from release temperatures on Ru (Zhong et al., Adv. Funct. Mater. 29, 1806583), so their rise from Ar to Xe is 57% too steep. Ten wells on graphene are 19% deeper in all than values scaled from graphite's, and neon's twice as deep. Three wells' heights are within 4%. Of twelve measured limits on rates through perfect sheets, ten are met, and for two we have no rate. We found no measured barrier for a known vacancy, boundary or hole, so those are unchecked.", "known_errors": "The search can miss a lower path or minimum. Eight random cases were searched again, harder and from another seed: seven gave the same within 2 meV, and one a top 16% higher. In cells 1.8 times as large, three cases on graphene and h-BN had tops and wells within 7%. The other functionals are at the main one's lattice constant, so part of their spread is strain. In graphene and h-BN, RPBE gains about 0.8 eV for each Å by which the sheet's bonds lengthen in all, which can be most of a low barrier, and rev-vdW-DF2 a third of that. On the chalcogenides that turns the relaxations' noise into up to 0.01 eV, or all of helium's well. ", "definitions": "Energies count from the free, relaxed gas and the empty sheet, unless they say otherwise. The path runs from above the sheet to below it. A height is that of the gas's centre of mass over the sheet's middle plane, as that lies about the opening. A well is a minimum in which the gas is whole, and none of its atoms lies within 1.2 times their covalent radii's sum of one of the sheet's. A minimum that fails that test counts as bonded, but for a noble gas's. The energy that is simply called the well's is that of the lowest before the path's first hump, or where the faces are alike, of any deeper one after its last, whose mirror image would come first. One within the opening is any between the first and last humps, and can lie outside the sheet. The contacts are the shortest, and the tightest for the atoms' covalent radii, and needn't be whole shells. An element's widening is the mean move, away from the gas and within the sheet's plane, of its atom that is nearest to the gas and any up to 0.3 Å further. A tilt is the angle of the line from its F to its H from the upward normal.", "empty_sheet": {"cell": "C60O6", "lattice_constant_A": 2.456, "faces_are_alike": true, "widest_straight_channel_radius_to_the_nuclei_A": 2.82, "buckling_A": 0.0, "cell_moment_muB": 0, "about": "It was relaxed from the lowest form that an earlier search, in our DFT code, had found from starts near the plain cut. One whose atoms have hopped to other sites could be lower.", "largest_move_as_the_opening_relaxed_A": 0.04}, "free_gas": {"bonds_A": ["F–H 0.928"], "moment_muB": 0}, "outcome": "In r²SCAN+rVV10 the top lies under the free gas, so it's a barrier only to a molecule that has settled in a well.", "energies": {"top_over_the_free_gas_eV": {"r²SCAN+rVV10": -0.167, "HSE06+D3(BJ)": -0.081, "rev-vdW-DF2": -0.084, "RPBE+D3(0)": -0.018}, "well_over_the_free_gas_eV": {"r²SCAN+rVV10": -0.296, "HSE06+D3(BJ)": -0.248, "rev-vdW-DF2": -0.265, "RPBE+D3(0)": -0.252}, "top_over_the_well_eV": {"r²SCAN+rVV10": 0.129, "HSE06+D3(BJ)": 0.168, "rev-vdW-DF2": 0.18, "RPBE+D3(0)": 0.234}}, "agreement": {"top_over_the_free_gas": "The 4 functionals span 0.15 eV (89% of r²SCAN+rVV10's value), and agree on the sign.", "well_over_the_free_gas": "The 4 functionals span 0.048 eV (16% of r²SCAN+rVV10's value), and agree on the sign."}, "the_gas's_vibrations_per_cm": {"about": "Harmonic, with the sheet held still, and negative where imaginary. Those under about 100 are within the noise.", "free": [4121], "at_the_top": [135, 147, 482, 545, 3908], "along_the_path": 55}, "what_zero_point_energy_would_add_to_the_top_eV": 0.068, "well_before_the_top": {"height_A": 1.94, "from_the_axis_A": 0.91, "tilt_degrees": 153, "own_bonds_A": ["F–H 0.939"], "closest_contacts_A": ["H to O 1.88"], "bader_charge_e": -0.02, "largest_move_of_a_sheet_atom_A": 0.01, "cell_moment_muB": 0}, "top_of_the_path": {"height_A": 0.02, "from_the_axis_A": 0.08, "tilt_degrees": 90, "own_bonds_A": ["F–H 0.938"], "closest_contacts_A": ["H to O 1.85"], "bader_charge_e": -0.02, "widening_A": {"O": -0.01}, "largest_move_of_a_sheet_atom_A": 0.01, "cell_moment_muB": 0, "energy_of_deforming_the_sheet_alone_eV": 0.01}, "path": {"about": "In r²SCAN+rVV10 on the quicker settings and the coarser mesh, with the smearing's entropy. Here energies count from the first image, in which the gas is already near the sheet, at about -0.10 eV from the free gas. The images include the saddles that were climbed. The others are only roughly relaxed, on springs, and can lie a few per cent over those. Of two humps that mirror each other only one was climbed.", "images_height_A": [3.54, 2.99, 2.44, 1.97, 1.63, 1.15, 0.57, 0.02, -0.61, -1.19, -1.66, -1.97, -2.44, -2.99, -3.53], "images_eV": [0.0, -0.08, -0.18, -0.21, -0.21, -0.18, -0.11, -0.07, -0.12, -0.18, -0.21, -0.21, -0.18, -0.08, 0.0], "images_tilt_degrees": [167, 165, 161, 154, 146, 130, 111, 90, 71, 48, 34, 27, 17, 13, 10], "saddles": [{"height_A": 0.02, "eV": -0.07}]}, "structures": {"about": "Cartesian positions in Å, from r²SCAN+rVV10, of the guest and then of 24 of the sheet's atoms about its way.", "cell": [[14.737, 0.0, 0.0], [-7.368, 12.762, 0.0], [0.0, 0.0, 14.0]], "empty": ["C -1.21 3.51 0.00", "O 0.00 2.82 0.00", "C 2.43 -2.81 0.00", "C 3.66 -3.53 0.00", "O 2.45 -1.41 0.00", "O 2.45 1.41 0.00", "C 3.65 0.70 0.00", "C 1.21 3.51 0.00", "C 2.43 2.81 0.00", "C 3.65 -0.70 0.00", "C 4.89 -1.40 0.00", "C -3.66 -3.53 0.00", "C -4.89 -1.40 0.00", "C -3.65 0.70 0.00", "C -1.23 -4.94 0.00", "C -2.43 -2.81 0.00", "C -1.21 -3.51 0.00", "C -3.65 -0.70 0.00", "O -2.45 -1.41 0.00", "O -2.45 1.41 0.00", "C -2.43 2.81 0.00", "C 1.23 -4.94 0.00", "O 0.00 -2.82 0.00", "C 1.21 -3.51 0.00"], "well_before_the_top": ["F 0.77 0.44 1.98", "H 1.14 0.66 1.15", "C -1.21 3.51 0.00", "O 0.00 2.83 -0.01", "C 2.43 -2.81 0.00", "C 3.66 -3.53 0.00", "O 2.45 -1.41 -0.01", "O 2.44 1.41 0.01", "C 3.65 0.70 0.00", "C 1.21 3.51 0.00", "C 2.43 2.81 0.00", "C 3.65 -0.71 0.00", "C 4.89 -1.41 0.00", "C -3.66 -3.53 0.00", "C -4.89 -1.40 0.00", "C -3.64 0.70 0.00", "C -1.23 -4.94 0.00", "C -2.43 -2.80 0.00", "C -1.21 -3.51 0.00", "C -3.64 -0.70 0.00", "O -2.45 -1.41 -0.01", "O -2.45 1.41 -0.01", "C -2.43 2.80 0.00", "C 1.23 -4.94 0.00", "O 0.00 -2.82 -0.01", "C 1.21 -3.51 0.00"], "top_of_the_path": ["F 0.00 -0.03 0.02", "H 0.00 -0.97 0.03", "C -1.21 3.51 0.00", "O 0.00 2.83 0.00", "C 2.44 -2.81 0.00", "C 3.67 -3.54 0.00", "O 2.45 -1.42 0.00", "O 2.45 1.42 0.00", "C 3.65 0.71 0.00", "C 1.21 3.51 0.00", "C 2.43 2.80 0.00", "C 3.65 -0.70 0.00", "C 4.89 -1.40 0.00", "C -3.67 -3.54 0.00", "C -4.89 -1.40 0.00", "C -3.65 0.71 0.00", "C -1.23 -4.94 0.00", "C -2.44 -2.81 0.00", "C -1.22 -3.51 0.00", "C -3.65 -0.70 0.00", "O -2.45 -1.42 0.00", "O -2.45 1.42 0.00", "C -2.43 2.80 0.00", "C 1.23 -4.94 0.00", "O 0.00 -2.82 0.00", "C 1.22 -3.51 0.00"]}, "run_times": ["r²SCAN+rVV10 relaxations of the perfect sheet's unit in VASP, at eight lattice constants (2 atoms): 292 s on 8 vCPUs (AMD EPYC).", "r²SCAN+rVV10 relaxation in VASP, with any trials of other spin states, 5 runs (66 to 68 atoms): 544 to 11,667 s each on 16 vCPUs (AMD EPYC).", "r²SCAN+rVV10 relaxation in VASP, with any trials of other spin states (2 atoms): 159 s on 8 vCPUs (Intel Xeon).", "a search for resting places and paths, by the learned potential PET-MAD-S 1.6 (68 atoms): 614 s on 8 vCPUs (AMD EPYC).", "r²SCAN+rVV10 relaxation of one image across its path, in VASP, 15 runs (68 atoms): 300 to 1,831 s each on 16 vCPUs (AMD EPYC, Intel Xeon).", "r²SCAN+rVV10 search for a saddle in VASP, with the guest's vibrations and any trials of other spin states there (68 atoms): 1,339 s on 16 vCPUs (Intel Xeon).", "single points in VASP, with any trials of other spin states, by r²SCAN+rVV10, rev-vdW-DF2, RPBE+D3(0), 3 runs (66 to 68 atoms): 2,231 to 2,959 s each on 16 vCPUs (AMD EPYC).", "single points in VASP, with any trials of other spin states, by r²SCAN+rVV10, HSE06+D3(BJ), 3 runs (66 to 68 atoms): 1,606 to 2,022 s each on 32 vCPUs (AMD EPYC).", "single points in VASP, with any trials of other spin states, by r²SCAN+rVV10 (66 atoms): 393 s on 16 vCPUs (AMD EPYC).", "the guest's vibrations by finite differences, in r²SCAN+rVV10, in VASP (2 atoms): 469 s on 8 vCPUs (AMD EPYC).", "single points in VASP, with any trials of other spin states, by r²SCAN+rVV10, rev-vdW-DF2, RPBE+D3(0) (2 atoms): 163 s on 8 vCPUs (AMD EPYC).", "single points in VASP, with any trials of other spin states, by r²SCAN+rVV10, HSE06+D3(BJ) (2 atoms): 154 s on 8 vCPUs (AMD EPYC).", "single points in VASP, with any trials of other spin states, by r²SCAN+rVV10 (2 atoms): 62 s on 8 vCPUs (AMD EPYC)."]}